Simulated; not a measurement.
{"formula": "HfNb", "space_group": "P4/nmm", "property": "optical response and colour of a metal", "method": {"name": "r²SCAN", "program": "dft", "known_error": "In our tests on 21 metals, its reflectance near 633 nm missed the measured one by 4 percentage points in the median, but by 19 to 28 in copper, TiN and AuAl₂, and in an earlier test by 38 in VN."}, "notes": ["The spectrum is that of independent particles, without local fields or spin–orbit coupling. The free electrons' damping isn't calculated, but taken as 0.1 eV. The transitions between bands are smeared by 0.1 eV, and their lifetimes, which would smooth peaks and dips, are left out.", "A reflectance is a flat surface's at normal incidence, and the colour is that of its mirror reflection in daylight. They and ε are means over polarisations. The film is free-standing and has that mean ε, and the sunlight is AM1.5G. The sphere is far smaller than the wavelength, and a value for a range is a mean over photon energy.", "The lowest plasmon is taken as the first energy at which ε₁ rises through zero with an ε₂ under 2, or under 5 if that zero is sharp. The strongest peak of energy loss can lie far higher. Over 8 eV ε₁ often grazes zero, so the plasmon can be many eV wide, and another zero could have counted. Its energy hasn't been tested against measurement."], "structure": {"origin_choice": 2, "cell": {"a": 3.368, "c": 7.097}, "sites": [["Hf", "2c", 0.25, 0.25, 0.1447], ["Nb", "2c", 0.25, 0.25, 0.6018]], "relaxed_in": "r²SCAN", "starting_structure": "a calculated one from the Alexandria database"}, "values": {"unscreened_plasma_energy_of_free_electrons_eV": 5.8, "least_unscreened_plasma_energy_over_polarisations_eV": 4.31, "polarisation_of_plasmon_and_onset": "across c", "lowest_plasmon_eV": 8.58, "interband_onset_eV": null, "reflectance_percent": {"450 nm": 48, "550 nm": 52, "633 nm": 62, "650 nm": 63}, "permittivity_at_633_nm": {"ε1": -7.9, "ε2": 17}, "interband_ε2": {"0.5 eV": 70, "0.75 eV": 55, "1 eV": 37, "1.25 eV": 26, "1.5 eV": 26, "2 eV": 16, "3 eV": 15, "5 eV": 15}, "plasmonic_quality_−ε1/ε2_at_633_nm": 0.46, "colour_CIELAB": {"L*": 78, "a*": 5, "b*": 6, "C*": 8}, "sunlight_absorbed_by_an_opaque_piece_percent": 35, "daylight_through_a_10_nm_film_percent": 29, "width_of_hyperbolic_range_eV": 0.0, "absorption_of_a_small_sphere_in_water_um2_per_um3": {"400 to 700 nm": 17, "700 to 1350 nm": 4.1}, "mean_interband_ε2_from_800_to_2500_nm": 41}, "ground_state": {"method": "r²SCAN", "program": "dft", "energy_above_hull_meV_per_atom": 53, "magnetic_order": "none"}, "notes_on_the_results": {"notes": ["The free electrons' plasma energy is 5.80 eV (6.4 across c and 4.3 along c). The plasmon is given for light polarised across c, where the crystal conducts best. That polarisation's ε₁ first rises through zero at 2.57 eV, but with an ε₂ of 14 that is too damped to count as a plasmon. The lowest zero that is sharp, or has little loss, is the plasmon at 8.58 eV.", "Up to 8 eV, the mean ε₂ of the transitions between bands has a local peak of 16 at 4.8 eV. For light polarised across c, the ε₂ of the transitions between bands is already over 1 at 0.3 eV, the lowest energy that is looked at, so no onset is given. A clear window, in which it stays under 1 just above the plasmon, is looked for only where the plasmon lies under 5 eV.", "At 633 nm, depending on the polarisation, it reflects 61% across c and 64% along c, a contrast of 2 points by the unrounded values.", "The absorption of a small sphere of it in water has no strong, clear peak between 0.5 and 5 eV, but rises to 35 μm² per μm³ by 5 eV. The sphere's plasmon needs ε₁ near −3.5 and a small ε₂.", "From 3.13 eV to 3.90 eV, ε₁ is negative for one polarisation and positive for another, and that is the widest of several such stretches. But to count as hyperbolic it has to be larger in size than ε₂ in both, and no such range is 0.05 eV wide. Within that stretch it comes nearest at 3.52 eV, where ε is −1.3 + 14i across c and 1.4 + 15i along c."]}, "run_times": {"this_property": ["r²SCAN single point with independent-particle optics (4 atoms, 726 k-points, 363-point k-mesh for the optics, 86 bands, k·p interpolation between the k-points): 39 s on 4 vCPUs (AMD EPYC)."]}}